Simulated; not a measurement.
{"formula": "Ce4C2Br5", "space_group": "Immm", "property": "plasma frequency and Fermi velocity", "method": {"name": "r²SCAN+rVV10", "program": "The DFT code and BoltzTraP2 26.3.1", "known_error": "In our tests on 28 metals, its plasma frequencies missed the measured ones by 13% in the median and were mostly too high, most of all in the magnets Fe and FeSn, at 1.7 and 2.6 times the measured."}, "notes": ["BoltzTraP2 interpolated the bands from 1036 irreducible k-points. The sums over the Fermi surface are at 300 K, without spin–orbit coupling. The plasma frequency is Drude's, unscreened. All electrons are taken to have one mean free path λ, which isn't calculated. Correlations that make electrons heavier are left out.", "These are the figures of the magnetic order that is given, and can change much with that order.", "Where Ce's 4f states lie at the Fermi level, their correlation can make the real velocity and plasma frequency far lower.", "The remaining notes are on the crystal's structure and ground state.", "r²SCAN leaves the 4f electron of trivalent Ce at the Fermi level, which can make an insulator a metal. A partly filled 4f shell has several states in r²SCAN, and a calculation can end in one that is up to 0.1 eV per atom above the lowest.", "Without a U, r²SCAN+rVV10 can turn an insulating oxide or halide with moments into a metal.", "r²SCAN+rVV10 can give a metal moments that are too large, or that the real one lacks, and can choose the wrong order."], "caution": "The crystal's structure or ground state is in some doubt; see the notes after the results.", "values": {"plasma_frequency_eV": 1.45, "rms_fermi_velocity_1e5_m_per_s": 3.34, "resistivity_times_mean_free_path_1e-16_ohm_m2": 82.3, "lowest_plasma_frequency_eV": 0.21, "highest_plasma_frequency_eV": 2.36, "resistivity_times_mean_free_path_along_best_axis_1e-16_ohm_m2": 32.0, "resistivity_times_mean_free_path_along_worst_axis_1e-16_ohm_m2": null, "spin_polarisation_of_current_percent": 20}, "structure": {"cell": {"a": 3.927, "b": 8.184, "c": 17.933}, "sites": [["Ce", "4g", 0, 0.2972, 0], ["Ce", "4i", 0, 0, 0.3327], ["C", "4i", 0, 0, 0.4603], ["Br", "2b", 0, 0.5, 0.5], ["Br", "8l", 0, 0.2181, 0.1656]], "relaxed_in": "r²SCAN+rVV10", "starting_structure": "a calculated one from the Materials Project"}, "ground_state": {"method": "r²SCAN+rVV10", "program": "dft", "energy_above_hull_meV_per_atom": 0, "magnetic_order": "ferromagnetic", "kind_of_order_is_decided_in_this_method": false}, "notes_on_the_results": {"notes": ["The plasma frequency is 2.36 eV along a, 0.83 along b and 0.21 along c, with a root mean square of 1.45.", "The resistivity times λ is 32.0 × 10⁻¹⁶ Ω m² along a, 213 along b and 2100 along c, with a harmonic mean of 82.3. A product of over 999 isn't given as a value, since it is only rough, and the k-mesh's noise can make it far too low.", "The mean plasma frequency is 1.13 eV for the majority spin and 0.92 eV for the minority spin, which add in squares. In these sums the two spins have 0.12 and 0.06 states per eV and atom, with root-mean-square velocities of 3.19 and 3.60 × 10⁵ m/s. With one relaxation time, the current's spin polarisation is 20%, in favour of the majority spin.", "The remaining notes are on the crystal's structure and ground state.", "One compound that might be among its lowest competing phases, Ce₁₂C₆Br₁₇ (structure by analogy, space group C2/c, with 70 atoms in its primitive cell), went uncalculated, so the energy above the hull may be too low.", "The magnetic order is undecided, since the lowest states are too close to rank with confidence."]}, "run_times": {"this_property": ["r²SCAN+rVV10 single point with band energies, 6 runs (11 atoms, 330 k-points, spin-polarised): from 16 min to 29 min (both of those: bands at 518 k-points) on 16 vCPUs (AMD EPYC), summing to 2.0 h.", "BoltzTraP2, band interpolation and Boltzmann transport, 3 runs (11 atoms, 13 bands): from 5 s (151 irreducible k-points) to 5 s (1,036 irreducible k-points) on 4 vCPUs (AMD EPYC), summing to 15 s.", "Together these used 31 vCPU-hours."]}}